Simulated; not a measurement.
{"material": "amorphous Hf₅₂Al₄₈ oxide", "family": "amorphous high-κ oxides", "design": {"base": "Hf", "second": "Al", "second_percent": 48, "third": null, "third_percent": 0, "fourth": null, "fourth_percent": 0, "nitrogen": 0}, "nominal_atomic_percent": {"Al": 17.39, "Hf": 18.84, "O": 63.77}, "method": "One cell of this glass, which learned potentials quenched from the melt and DFT then relaxed. One cell's values scatter about the glass's. Springs kept the hot anions from pairing. So fast a quench leaves more disorder than a real glass has, and the composition may really crystallise or unmix. VASP then calculated the cells in r²SCAN+rVV10 at one k-point, without spin. A learned potential proposes how the ions follow a strain or a field, and directions in which it slides are pinned. That can leave one cell's modulus a fifth too high. The moduli are Voigt's averages, an upper bound. Neighbours are counted within 1.32 times the cation's usual distance to its three nearest anions, and their means are over the cations. The mean bond length averages each kind of bond's median. The formation energy is from the elements' crystals and molecules, with no correction. The electrons' responses are plain r²SCAN's. The spectrum is of independent electrons on a finer mesh, with the empty bands raised by HSE06's shift. Tauc's line is fitted where α is 30,000 to 200,000 per cm, and no gap is given where it ends well below the cells' lowest transitions. The index is at 633 nm, from ε∞ in a finite field, with that spectrum's dispersion.", "check_against_measurements": {"summary": "Against measurements on dense films and bulk glasses of oxides and oxynitrides, this method's mean error, and its root-mean-square error in a change, were: density 1% low and 5% (45 cases); Young's modulus 18% low and 21% (29 cases); index 1% high and 3% (34 cases); dielectric constant κ 3% low and 37% (76 cases); Tauc gap 13% low and 23% (31 cases, and 1 with no value). Over amorphous materials of all sorts, they were 1% high and 2% for 50 bond lengths, and 1% high and 13% for 53 coordination numbers. No formation energy or thermal conductivity was compared.", "properties": {"density": {"bar": "met", "least_change_taken_as_resolved": "12%"}, "Young's modulus": {"bar": "missed, with an error in a change of 21% (23% among films), against a bar of 11% and 64% for predicting no change", "least_change_taken_as_resolved": "26%"}, "refractive index": {"bar": "missed, with an error in a change of 4.1% among films, against a bar of 3.5% and 19% for predicting no change", "least_change_taken_as_resolved": "7%"}, "dielectric constant κ": {"bar": "missed, with an error in a change of 37% (45% among films), against a bar of 15% and 90% for predicting no change", "least_change_taken_as_resolved": "57%"}, "Tauc gap": {"bar": "missed, with an error in a change of 23%, against a bar of 9% and 39% for predicting no change", "least_change_taken_as_resolved": "26%"}, "mean bond length": {"bar": "missed, with an error in a change of 2.7% among films, against a bar of 2% and 22% for predicting no change", "least_change_taken_as_resolved": "4%"}, "mean coordination number": {"bar": "missed, with an error in a change of 13% (15% among films), against a bar of 10% and 69% for predicting no change", "least_change_taken_as_resolved": "17%"}}}, "atoms_in_the_cell": {"Al": 18, "Hf": 19, "O": 65}, "density_g_per_cm3": 7.165, "youngs_modulus_gpa": 175.012, "mean_coordination": 5.757, "mean_bond_length_angstrom": 2.002, "formation_energy_ev_per_atom": -3.52, "static_dielectric_constant": 14.062, "refractive_index": 1.946, "tauc_gap_ev": 6.064, "bulk_modulus_gpa": 142.202, "shear_modulus_gpa": 67.578, "electronic_dielectric_constant": 3.698, "hse06_gap_between_levels_at_gamma_ev": 6.081, "failures": [], "structure_from_the_learned_potential": {"cubic_cell_side_angstrom": 10.465, "positions_angstrom": {"Al": [[5.498, 3.617, 4.402], [5.123, 1.133, 2.684], [0.2, 6.179, 4.381], [5.679, 8.859, 7.359], [2.376, 7.632, 3.083], [1.31, 4.762, 7.106], [7.74, 8.389, 5.681], [6.993, 6.232, 3.45], [7.242, 2.56, 8.865], [9.0, 4.179, 2.359], [7.997, 1.391, 0.653], [9.39, 3.81, 9.531], [0.103, 9.882, 1.598], [4.498, 4.007, 8.269], [2.633, 6.994, 7.942], [2.509, 4.429, 3.467], [4.681, 9.083, 4.712], [0.144, 3.141, 5.131]], "Hf": [[1.514, 2.312, 8.517], [0.201, 9.728, 4.572], [8.052, 8.893, 10.029], [2.645, 4.708, 0.147], [4.515, 6.223, 5.631], [5.784, 4.145, 1.098], [4.929, 7.204, 0.751], [5.159, 0.183, 10.124], [10.059, 7.692, 7.467], [2.797, 1.702, 5.365], [2.155, 1.604, 1.85], [5.882, 1.315, 6.53], [7.205, 9.129, 2.551], [2.008, 8.429, 10.426], [2.958, 9.948, 7.549], [9.215, 0.503, 7.314], [9.827, 6.591, 0.9], [8.399, 1.601, 3.697], [7.128, 6.115, 8.461]], "O": [[4.169, 1.121, 1.111], [3.425, 1.205, 3.459], [7.335, 4.895, 2.31], [3.463, 9.638, 9.601], [4.281, 10.438, 5.77], [7.735, 1.824, 7.303], [0.855, 8.621, 2.946], [8.195, 7.044, 6.837], [1.621, 2.96, 4.059], [6.634, 2.606, 0.127], [1.781, 2.629, 10.447], [1.581, 8.539, 8.252], [5.475, 9.896, 3.436], [0.025, 8.482, 0.374], [6.736, 2.105, 4.727], [5.878, 7.304, 2.562], [4.457, 3.94, 10.028], [6.498, 8.096, 8.723], [9.548, 4.591, 0.617], [2.789, 5.853, 6.534], [1.771, 10.341, 5.681], [3.954, 8.114, 7.248], [0.174, 3.843, 8.352], [5.819, 7.965, 5.684], [9.818, 1.387, 5.41], [8.898, 6.868, 9.39], [3.357, 6.808, 9.608], [0.336, 7.628, 5.383], [0.469, 0.704, 2.886], [5.349, 5.415, 7.474], [5.106, 10.418, 8.051], [6.268, 5.917, 10.34], [9.7, 5.849, 2.885], [7.856, 7.68, 4.064], [8.754, 2.454, 1.888], [3.963, 4.732, 4.353], [1.76, 6.021, 3.495], [1.446, 2.95, 6.442], [8.929, 2.111, 9.644], [6.275, 5.246, 4.761], [6.874, 0.815, 2.132], [2.701, 4.189, 8.388], [4.546, 2.691, 5.671], [7.158, 0.335, 9.694], [5.591, 2.63, 8.09], [8.88, 10.266, 1.022], [3.207, 8.092, 1.59], [9.243, 9.3, 8.514], [1.331, 6.289, 0.546], [5.332, 2.995, 2.734], [1.6, 10.378, 0.769], [8.676, 10.037, 3.723], [0.221, 4.909, 5.613], [0.902, 6.269, 7.998], [8.193, 7.787, 1.322], [3.111, 1.478, 7.583], [3.547, 7.804, 4.4], [9.28, 3.448, 3.995], [0.575, 0.672, 8.048], [9.365, 9.312, 6.107], [2.49, 3.702, 1.903], [4.159, 5.488, 1.471], [7.874, 4.266, 8.7], [5.964, 9.086, 0.677], [6.999, 9.885, 6.471]]}}, "structure_relaxed_by_dft": {"cubic_cell_side_angstrom": 10.445, "positions_angstrom": {"Al": [[5.481, 3.612, 4.408], [5.119, 1.145, 2.682], [0.196, 6.165, 4.376], [5.67, 8.834, 7.346], [2.37, 7.604, 3.059], [1.307, 4.749, 7.089], [7.737, 8.38, 5.669], [6.986, 6.224, 3.437], [7.229, 2.526, 8.857], [8.983, 4.17, 2.353], [7.99, 1.387, 0.656], [9.375, 3.794, 9.512], [0.096, 9.86, 1.599], [4.48, 3.968, 8.242], [2.628, 6.971, 7.923], [2.507, 4.417, 3.458], [4.663, 9.073, 4.69], [0.131, 3.129, 5.127]], "Hf": [[1.5, 2.303, 8.505], [0.2, 9.694, 4.566], [8.042, 8.863, 10.008], [2.65, 4.719, 0.145], [4.502, 6.222, 5.619], [5.769, 4.153, 1.097], [4.929, 7.22, 0.731], [5.157, 0.222, 10.082], [10.031, 7.668, 7.474], [2.792, 1.704, 5.358], [2.151, 1.61, 1.846], [5.871, 1.31, 6.525], [7.197, 9.115, 2.544], [2.0, 8.429, 10.4], [2.939, 9.929, 7.526], [9.186, 0.503, 7.309], [9.811, 6.58, 0.905], [8.381, 1.596, 3.686], [7.105, 6.082, 8.437]], "O": [[4.157, 1.127, 1.11], [3.428, 1.222, 3.458], [7.323, 4.89, 2.295], [3.468, 9.627, 9.588], [4.274, 10.427, 5.753], [7.72, 1.847, 7.272], [0.841, 8.585, 2.919], [8.168, 7.029, 6.825], [1.609, 2.952, 4.043], [6.629, 2.594, 0.141], [1.75, 2.63, 10.438], [1.574, 8.516, 8.237], [5.457, 9.886, 3.415], [0.005, 8.473, 0.357], [6.707, 2.092, 4.714], [5.873, 7.296, 2.545], [4.451, 3.942, 10.001], [6.475, 8.064, 8.713], [9.536, 4.582, 0.612], [2.776, 5.833, 6.514], [1.775, 10.323, 5.661], [3.943, 8.087, 7.225], [0.157, 3.83, 8.314], [5.808, 7.971, 5.665], [9.791, 1.387, 5.408], [8.884, 6.856, 9.361], [3.362, 6.795, 9.587], [0.337, 7.613, 5.372], [0.464, 0.689, 2.895], [5.34, 5.376, 7.455], [5.095, 10.382, 8.024], [6.266, 5.909, 10.319], [9.673, 5.836, 2.885], [7.844, 7.67, 4.056], [8.764, 2.447, 1.878], [3.951, 4.722, 4.352], [1.748, 6.001, 3.483], [1.446, 2.939, 6.428], [8.931, 2.088, 9.618], [6.263, 5.245, 4.75], [6.874, 0.828, 2.137], [2.687, 4.172, 8.372], [4.536, 2.708, 5.7], [7.162, 0.349, 9.644], [5.562, 2.572, 8.126], [8.843, 10.233, 1.038], [3.207, 8.084, 1.58], [9.232, 9.285, 8.503], [1.341, 6.301, 0.566], [5.324, 2.999, 2.734], [1.588, 10.362, 0.764], [8.664, 10.013, 3.736], [0.212, 4.898, 5.606], [0.903, 6.249, 8.0], [8.174, 7.757, 1.319], [3.11, 1.476, 7.581], [3.534, 7.787, 4.384], [9.251, 3.441, 3.991], [0.589, 0.651, 8.014], [9.36, 9.29, 6.112], [2.516, 3.694, 1.894], [4.161, 5.495, 1.467], [7.85, 4.242, 8.698], [5.969, 9.094, 0.662], [7.009, 9.873, 6.474]]}}, "run_times": ["melt and quench on the learned potential PET-MAD-S 1.6, 6 runs (97 to 102 atoms): 4,659 to 7,549 s each on 4 vCPUs (AMD EPYC, Intel Xeon).", "r²SCAN+rVV10 relaxation in VASP, 6 runs (97 to 102 atoms): 228 to 527 s each on 16 vCPUs (AMD EPYC, Intel Xeon).", "r²SCAN response to a field in VASP, 4 runs (97 to 102 atoms): 668 to 1,150 s each on 16 vCPUs (AMD EPYC, Intel Xeon).", "r²SCAN+rVV10 force constants in VASP, 4 runs (97 to 102 atoms): 472 to 874 s each on 16 vCPUs (AMD EPYC).", "r²SCAN+rVV10 elastic constants in VASP, 6 runs (97 to 102 atoms): 650 to 1,398 s each on 16 vCPUs (AMD EPYC, Intel Xeon).", "HSE06 levels in VASP, 4 runs (97 to 102 atoms): 147 to 230 s each on 16 vCPUs (AMD EPYC, Intel Xeon).", "r²SCAN optical spectrum in VASP, 4 runs (97 to 102 atoms): 400 to 492 s each on 16 vCPUs (AMD EPYC, Intel Xeon)."]}